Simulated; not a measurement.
{"formula": "Y2AuSn2", "space_group": "C2/m", "property": "Mössbauer parameters", "of": {"nucleus": "197Au"}, "method": {"name": "r²SCAN", "program": "dft", "known_error": "Those of linear gold(I) were 11 to 38% too small, and those of square-planar gold(III) up to 1.9 mm/s off, most of all where the measured one is near zero. These runs use the DFT code's usual PAW data, as the ground state did."}, "notes": ["The hyperfine field rests on the calculated magnetic order, leaves out its orbital and dipolar parts, which can be as large, and isn't given as a value. It has hardly been tested at this nucleus, and may be several times off.", "Spin–orbit coupling is left out, which can move the gradients at and beside Au and Sn. In our tests it moved some heavy elements' by next to nothing, and Bi's in Bi₂Se₃ by over half.", "The gradients are those of the magnetic state, whose order, uneven filling of the orbitals or slight distortion can give a site a gradient or an asymmetry that the structure's symmetry forbids.", "The line was fitted to shifts from −1.47 to +2.45 mm/s, so one outside that range may be further off."], "caution": "The crystal's structure or ground state is in some doubt; see the notes after the results.", "values": {"sites": {"Au": {"isomer_shift_mm_per_s": null, "quadrupole_splitting_mm_per_s": 0.78, "Vzz_1e21_V_per_m2": 7.21, "asymmetry": 0.31, "Vzz_axis": "at 73° to its shortest bond (to Sn)", "contact_hyperfine_field_T": null}}}, "structure": {"cell": {"a": 11.235, "b": 4.498, "c": 10.992, "beta": 115.98}, "sites": [["Y", "4i", -0.0025, 0, 0.3234], ["Y", "4i", 0.1812, 0, 0.1116], ["Au", "4i", 0.294, 0, 0.6721], ["Sn", "4i", 0.352, 0, 0.4393], ["Sn", "4i", 0.4556, 0, 0.1092]], "relaxed_in": "r²SCAN", "starting_structure": "a guess, made by putting other elements into a known structure and scaling its cell"}, "ground_state": {"method": "r²SCAN", "program": "dft", "energy_above_hull_meV_per_atom": 98, "magnetic_order": "ferromagnetic", "kind_of_order_is_decided_in_this_method": false}, "notes_on_the_results": {"notes": ["The parameters are for atoms at rest. Velocities are for the γ ray of 77.3 keV. The splitting has the sign of eQVzz, for the ground level's tabulated quadrupole moment Q of +547 mb (Stone, IAEA, INDC(NDS)-0833, 2021).", "At Au the isomer shift comes out as +3.50 mm/s.", "At Au the calculation gives a contact hyperfine field of +0.3 T, counted as positive along the crystal's net spin moment.", "By Löwdin's projections in the DFT code, Au's d orbitals hold 9.59 electrons, and dxy + dx²−y² − (dxz + dyz)/2 − dz² is −0.02, with z along the axis of Vzz. These counts move charge from anions to cations, so they compare only between sites with like neighbours, and to about 0.03 electron. A positive imbalance makes Vzz more positive, but uneven p orbitals, which aren't counted, often outweigh it.", "The isomer shift is against a source in Pt, from the density at the nucleus by a straight line that is fitted to the measured shifts of 12 sites. It misses those by nearly a fifth of their range, so the shift isn't given as a value.", "The remaining notes are on the crystal's structure and ground state.", "The magnetic order is undecided, since the lowest states are too close to rank with confidence. DFT often gives a metal weak moments that the real one lacks, so this one's may not be real."]}, "run_times": {"this_property": ["r²SCAN single point with electric field gradients (10 atoms, 1,620 k-points, spin-polarised): 5.3 min on 16 vCPUs (Intel Xeon).", "r²SCAN single point with electric field gradients on a coarser k-mesh as a check (10 atoms, 864 k-points, spin-polarised): 3.8 min on 16 vCPUs (Intel Xeon).", "r²SCAN single point (10 atoms, 450 k-points, spin-polarised): 74 s on 16 vCPUs (AMD EPYC).", "Together these used 2.7 vCPU-hours."]}}